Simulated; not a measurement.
{"formula": "LiN3", "space_group": "C2/m", "property": "relaxed structure and ground state", "method": {"name": "vdW-DF2", "program": "VASP 6.6.1", "in_general": "The crystal is relaxed with density functional theory in VASP, a plane-wave PAW code, using vdW-DF2, a nonlocal van der Waals functional, with spin. DFT starts from a learned potential's guess (PET-MAD or PET-OMat) where that lies near the starting structure, and from the starting structure too where the guess goes far. A few collinear magnetic orders are tried wherever a moment survives, and the relaxation keeps the starting symmetry unless such an order lowers it. All this is at 0 K, for perfectly ordered crystals, without zero-point energy, spin–orbit coupling or a Hubbard U. VASP gives the energies, forces and stresses, and our own optimiser moves the atoms and the cell, with the stress corrected for the finite cutoff."}, "structure": {"cell": {"a": 5.654, "b": 3.346, "c": 4.984, "beta": 106.68}, "sites": [["Li", "2a", 0, 0, 0], ["N", "2d", 0, 0.5, 0.5], ["N", "4i", 0.3911, 0, 0.2583]], "relaxed_in": "vdW-DF2", "starting_structure": "a calculated one from the Materials Project", "before_relaxation": {"space_group": "C2/m", "cell": {"a": 5.503, "b": 3.269, "c": 4.84, "beta": 104.78}, "sites": [["Li", "2a", 0, 0, 0], ["N", "2d", 0, 0.5, 0.5], ["N", "4i", 0.3846, 0, 0.2592]]}}, "values": {"volume_Å3_per_atom": 11.29, "density_g_per_cm3": 1.8, "formation_energy_eV_per_atom": -0.16, "band_gap_eV": 3.56, "least_direct_gap_eV": 4.03, "magnetic_order": "none"}, "notes_on_the_results": {"notes": ["Relaxed LiN₃: space group C2/m, 4 atoms in the primitive cell, 11.29 Å³ per atom, 1.80 g/cm³", "Neighbours: Li has 6 N (2 at 2.22 and 4 at 2.30 Å) [LiN₆ octahedron, angles 87 to 93°]. N1 has 2 N at 1.18 Å (180° apart). N2 has 1 N at 1.18 Å and 3 Li (1 at 2.22 and 2 at 2.30 Å). The shortest Li–Li distance is 3.28 Å.", "Formation energy: −0.160 eV per atom, from bcc Li (space group Im-3m) and N₂ molecules.", "Magnetism: no moments survive from a start with parallel spins.", "Band gap (vdW-DF2): 3.56 eV, indirect, from the zone-boundary point k = (0, 0, 0.5) to the zone-boundary point k = (1, 0, −0.5). The least direct gap is 4.03 eV, at the zone-boundary point k = (0.5, 0.5, −0.5). Here k is in the reciprocal axes of the conventional cell."]}, "run_times": {"this_calculation": ["VASP, vdW-DF2 single point, 2 runs (4 atoms): 10 s (96 k-points, spin-polarised, light settings) and 24 s (486 k-points) on 16 vCPUs (AMD EPYC).", "The learned potential PET-OMat, finite-difference Hessian to precondition DFT's relaxation, 2 runs (4 atoms): 10 to 11 s each on 4 vCPUs (Intel Xeon).", "VASP, vdW-DF2 relaxation, 2 runs (4 atoms): 41 s (96 k-points, 6 steps) and 53 s (486 k-points, 4 steps) on 16 vCPUs (AMD EPYC).", "VASP, vdW-DF2 single point with band energies (4 atoms, 196 k-points, bands at 448 k-points): 29 s on 16 vCPUs (AMD EPYC).", "Together these used 43 vCPU-minutes."]}}